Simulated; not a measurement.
{"formula": "Nb2Te", "space_group": "C2/m", "property": "band gap", "method": {"name": "HSE06, without phonons or spin–orbit coupling", "program": "dft", "known_error": "In our tests HSE06 closed several narrow gaps, of up to 0.3 eV, and an optical one of 0.75 eV. A zero can also be false where the real crystal has a lower symmetry."}, "notes": ["The calculation keeps the crystal's symmetry, so it could miss a gap that needs orbitals or charges to order, or atoms to pair."], "caution": "The crystal's structure or ground state is in some doubt; see the notes after the results.", "values": {"band_gap_eV": 0.0, "band_gap_with_spin_orbit_eV": null}, "structure": {"cell": {"a": 14.726, "b": 3.559, "c": 9.594, "beta": 91.93}, "sites": [["Nb", "4i", 0.0863, 0, 0.4179], ["Nb", "4i", 0.2165, 0, 0.1355], ["Nb", "4i", 0.2576, 0, 0.6206], ["Nb", "4i", 0.4097, 0, 0.3603], ["Te", "4i", 0.1373, 0, 0.8635], ["Te", "4i", 0.4271, 0, 0.8097]], "relaxed_in": "r²SCAN", "starting_structure": "a calculated one from the Alexandria database"}, "ground_state": {"method": "r²SCAN", "program": "dft", "energy_above_hull_meV_per_atom": 19, "band_gap_eV": 0.0, "band_gap_with_spin_orbit_eV": 0.0, "magnetic_order": "none"}, "notes_on_the_results": {"notes": ["HSE06 with spin–orbit coupling wasn't run, since so plain a metal would have no gap with it either.", "The remaining notes are on the crystal's structure and ground state.", "Another structure of this formula, one built by analogy with a form of Ta₂Se, in space group P4/nmm, lies 13 meV per atom below the crystal."]}, "run_times": {"this_property": ["HSE06 single point with band energies (12 atoms, 81 k-points, bands at 12 k-points): 6.9 min on 16 vCPUs (AMD EPYC).", "HSE06 single point (12 atoms, 81 k-points): 3.6 min on 16 vCPUs (AMD EPYC).", "Together these used 2.8 vCPU-hours."]}}